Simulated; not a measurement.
{"formula": "Ca3PN", "space_group": "Pm-3m", "property": "point defect", "of": {"defect": "N vacancy"}, "method": {"name": "HSE06 supercell at one k-point, with the atoms held where r²SCAN left them after a search in PBEsol, and corrected for its size", "program": "VASP 6.6.1, with our DFT code for the band gap and the permittivities, and pydefect 0.10.1 for the correction", "known_error": "Seven anion vacancies' levels were 0.5 eV from measured ones on average."}, "notes": ["Charges from +3 to +1 were calculated, in a supercell of 50 atoms whose images lie 10.5 Å apart. There, at one mean-value k-point, away from Γ, VASP relaxed five defect structures with PBEsol, and then, with r²SCAN, the best at each charge that the defect held. A relaxation stops, often at its first step in the second functional, once it is predicted to gain under 4 meV more in the first or 8 meV in the second, and that gain is counted. One that runs out of steps may have up to 50 meV left. The size correction (after Kumagai and Oba) uses a static permittivity of 42.", "A shallow level's depth isn't the hybrid's own, since the model takes its mass and permittivity from the study in r²SCAN.", "The remaining notes are on the crystal's structure and ground state.", "A real form can lie above another if it is made at high pressure or temperature. DFT can also misrank two forms, as r²SCAN puts rutile above anatase, and hcp Co above bcc.", "The gap in r²SCAN is typically 20 to 30% too narrow, by our tests."], "caution": "Some of these results are doubtful; see the notes after them.", "values": {"host_band_gap_eV": 1.63, "stable_charges": [2, 1, 0], "further_charges_may_be_stable": true, "transition_levels": [{"charges": "+2/+1", "above_valence_band_eV": 0.78, "below_conduction_band_eV": 0.84}, {"charges": "+1/0", "above_valence_band_eV": 1.63, "below_conduction_band_eV": 0.0, "kind": "shallow donor"}]}, "structure": {"cell": {"a": 4.699}, "sites": [["Ca", "3c", 0, 0.5, 0.5], ["P", "1a", 0, 0, 0], ["N", "1b", 0.5, 0.5, 0.5]], "relaxed_in": "r²SCAN", "starting_structure": "a calculated one from the Materials Project"}, "ground_state": {"method": "r²SCAN", "program": "our DFT code", "energy_above_hull_meV_per_atom": 28, "magnetic_order": "none"}, "notes_on_the_results": {"notes": ["The perfect crystal gains by a distortion that a defect or a carrier set off in another calculation, so it is probably unstable at 0 K, and these numbers are for the undistorted form.", "VASP then ran HSE06 on three of the defect's structures and on the perfect cell, with the atoms held. Those are the states that were stable in r²SCAN or might become so, and the hybrid hasn't tested any other charge. The valence-band top is the perfect cell's highest level, moved by r²SCAN's step from its k-point to the true top, and the gap of 1.6 eV is HSE06's by our DFT code.", "As the Fermi level rises through the gap, the defect's charge goes from +2 to +1, then 0. (+2/+1) lies 0.78 eV above the valence-band top and 0.84 eV below the conduction-band bottom. (+1/0) is shallow: no supercell had that charge, and a hydrogen-like model with a calculated band mass of 0.43 free-electron masses binds it by under 0.01 eV. No negative state was found to be stable in the gap.", "Counting from the valence-band top, the study from r²SCAN's energies, in the same gap, has (+2/+1) at 0.91 eV; (+1/0) shallow, under 0.01 eV from the conduction-band bottom by a hydrogen-like model.", "At a charge of +2, with one unpaired electron and 67% of the atoms' spin on six Ca, its 6 nearest Ca (at first 2.35 Å away) move about 0.1 Å outwards. At a charge of +1, its 6 nearest Ca (at first 2.35 Å away) move about 0.05 Å outwards.", "No run was made at a charge of 0, so a deeper state there isn't ruled out. No run was made at a negative charge, since the search stops where PBEsol shows no level of the defect's own for more electrons, so such a state isn't ruled out. No search was made for a distortion that traps its electron on the host's atoms, and one so light is taken to stay free.", "The remaining notes are on the crystal's structure and ground state.", "The crystal lies 28 meV per atom above another structure of this formula, one built by analogy with a form of Ca₃AsN, in space group Pnma."]}, "run_times": {"this_property": ["Our DFT code, r²SCAN single point, 2 runs (5 atoms): 3 s (5×5×5 k-mesh) and 6 s (500 k-points) on 4 vCPUs.", "Our DFT code, HSE06 single point (5 atoms, 128 k-points): 9 s on 16 vCPUs (AMD EPYC).", "Our DFT code, r²SCAN single point with band energies (5 atoms, 256 k-points, bands at 4 k-points): 6 s on 4 vCPUs (AMD EPYC).", "Our DFT code, r²SCAN DFPT Γ-point phonons, permittivity and Born charges with their ground state (5 atoms, 256 k-points, further k-points of its own for the field's response): 25 s on 4 vCPUs (Intel Xeon).", "pydefect, finite-size charge corrections, 11 runs: 2 to 3 s each on 4 vCPUs (AMD EPYC), summing to 28 s.", "Its runs, timed or not, include those on the perfect crystal, and the semilocal search for the defect's structures."]}}